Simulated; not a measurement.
{"formula": "YIn3S6", "space_group": "P2_1/m", "property": "Seebeck coefficient against doping and temperature", "of": {"carriers": "holes"}, "method": {"name": "Boltzmann equation at a constant relaxation time, on r²SCAN's bands with spin–orbit coupling", "program": "The DFT code and BoltzTraP2 26.3.1", "known_error": "In our only tests with gaps over 1 eV in r²SCAN, on three oxides and TiCoSb, whose gaps reach 2.2 eV, it fell short of all 14 measured coefficients, typically by a third. Our checks add no k-points between the lines that a note describes, so a value can occasionally be off by several times what they show, above all where many bands cross near an edge, as in a supercell."}, "notes": ["Each mass is that of one parabolic band with as many holes and the same conductivity or Seebeck coefficient.", "The values without an axis are for grains of all orientations side by side. In so low a symmetry the axes are the conductivity's principal ones, which are found anew at each doping and temperature.", "While one sign of carrier conducts, the coefficient depends on how the relaxation time changes with energy, and not on its length. The second set of values has scattering in proportion to the density of states, which in doped crystals missed measurements by more, nearly always falling short, and sometimes had the wrong sign.", "The highest power factor is sought among the dopings of 10¹⁷ to 10²¹ per cm³ that give the coefficient the carriers' own sign, and leave the Fermi level within 0.5 eV of the gap.", "Doping only moves the Fermi level in the static crystal's bands, which is crude at 10²¹ per cm³. Phonon drag and polarons are left out, and whether the crystal can be so doped or so heated isn't calculated.", "The remaining notes are on the crystal's structure and ground state.", "The gap in r²SCAN is typically 20 to 30% too narrow, by our tests."], "values": {"net_doping_per_cm3": [1e+18, 1e+19, 1e+20, 1e+21], "seebeck_coefficient_microvolt_per_K": {"300 K": [610, 412, 219, 49], "600 K": [675, 477, 279, 85], "900 K": [709, 511, 313, 118]}, "seebeck_coefficient_with_scattering_by_density_of_states_microvolt_per_K": {"300 K": [565, 368, 180, 28], "600 K": [644, 445, 249, 63], "900 K": [675, 483, 285, 90]}, "seebeck_coefficient_by_axis_microvolt_per_K": {"best conducting": {"300 K": [608, 410, 217, 46], "600 K": [675, 477, 279, 89], "900 K": [711, 513, 315, 122]}, "second": {"300 K": [614, 416, 223, 48], "600 K": [673, 475, 276, 74], "900 K": [701, 503, 304, 104]}, "third": {"300 K": [596, 398, 205, 81], "600 K": [690, 492, 297, 124], "900 K": [743, 546, 349, 163]}}, "conductivity_over_relaxation_time_1e18_per_ohm_m_s": {"300 K": [0.02, 0.2, 1.9, 14], "600 K": [0.016, 0.16, 1.5, 12], "900 K": [0.012, 0.12, 1.2, 9.6]}, "conductivity_over_relaxation_time_by_axis_1e18_per_ohm_m_s": {"best conducting": {"300 K": [0.029, 0.28, 2.7, 20], "600 K": [0.022, 0.22, 2.2, 17], "900 K": [0.018, 0.18, 1.7, 14]}, "second": {"300 K": [0.026, 0.26, 2.6, 20], "600 K": [0.021, 0.21, 2.1, 16], "900 K": [0.016, 0.16, 1.6, 12]}, "third": {"300 K": [0.0041, 0.04, 0.37, 2.7], "600 K": [0.0032, 0.032, 0.31, 2.7], "900 K": [0.0028, 0.028, 0.28, 2.5]}}, "undoped_seebeck_coefficient_microvolt_per_K": {"900 K": -559}, "undoped_seebeck_coefficient_with_scattering_by_density_of_states_microvolt_per_K": {"900 K": -838}, "undoped_seebeck_coefficient_by_axis_microvolt_per_K": {"best conducting": {"900 K": -502}, "second": {"900 K": -634}, "third": {"900 K": -516}}, "undoped_conductivity_over_relaxation_time_1e18_per_ohm_m_s": {"900 K": 0.0004}, "undoped_conductivity_over_relaxation_time_by_axis_1e18_per_ohm_m_s": {"best conducting": {"900 K": 0.0005}, "second": {"900 K": 0.00049}, "third": {"900 K": 0.0002}}, "undoped_carriers_of_each_sign_per_cm3": {"900 K": 6600000000000000.0}, "fermi_level_below_the_valence_band_top_eV": {"300 K": [-0.12, -0.06, 0.0, 0.13], "600 K": [-0.3, -0.18, -0.06, 0.11], "900 K": [-0.5, -0.32, -0.14, 0.08]}, "conductivity_mass_in_electron_masses": {"300 K": [1.4, 1.4, 1.5, 2.0], "600 K": [1.8, 1.8, 1.9, 2.4], "900 K": [2.3, 2.3, 2.3, 2.9]}, "seebeck_mass_in_electron_masses": {"300 K": [2.5, 2.5, 2.4, 1.7], "600 K": [2.0, 2.0, 2.0, 1.5], "900 K": [1.8, 1.8, 1.7, 1.5]}, "highest_power_factor_over_relaxation_time_1e10_W_per_m_K2_s": {"300 K": 9.9, "600 K": 15, "900 K": 17}, "doping_at_that_power_factor_per_cm3": {"300 K": 2e+20, "600 K": 3e+20, "900 K": 4e+20}, "seebeck_coefficient_at_that_power_factor_microvolt_per_K": {"300 K": 164, "600 K": 184, "900 K": 192}, "gap_of_these_bands_eV": 1.57}, "structure": {"cell": {"a": 10.85, "b": 3.852, "c": 11.221, "beta": 111.95}, "sites": [["Y", "2e", 0.2019, 0.25, 0.051], ["In", "2e", 0.334, 0.25, 0.4387], ["In", "2e", 0.5962, 0.25, 0.1692], ["In", "2e", 0.9824, 0.25, 0.7048], ["S", "2e", 0.1049, 0.25, 0.4515], ["S", "2e", 0.2396, 0.25, 0.7976], ["S", "2e", 0.5616, 0.25, 0.3961], ["S", "2e", 0.5895, 0.25, 0.9283], ["S", "2e", 0.7606, 0.25, 0.7449], ["S", "2e", 0.9631, 0.25, 0.101]], "relaxed_in": "r²SCAN", "starting_structure": "a calculated one from the Alexandria database"}, "ground_state": {"method": "r²SCAN", "program": "dft", "energy_above_hull_meV_per_atom": 34, "magnetic_order": "none"}, "notes_on_the_results": {"notes": ["The bands have a gap of 1.57 eV, against a gap of 1.57 eV without spin–orbit coupling.", "Within 0.3 eV of their top, the valence bands have maxima at a point near k = (0.5, 0.18, 0) (2 valleys). Here k is in the reciprocal axes of the conventional cell. Valleys with a barrier of under 15 meV between them count as one. Where two bands cross, the interpolation can make the crossing look like a valley.", "The sums count the calculated bands' states within 1.2 eV of the band edges, with BoltzTraP2's limit on the Fermi function's argument (fd._FD_XMAX) set to 60. For the second set, our script finds the mean squared velocity at each energy in bins of 0.005 meV, on up to eight randomly shifted k-meshes.", "BoltzTraP2 interpolated the bands from 425 k-points that symmetry leaves distinct, and misses further points near the edges by about 1 meV. The crystal's lattice planes lie up to 10.4 Å apart, so each k-point near a band edge was put on a line of 12 across the zone, at right angles to those planes. As a check, the sums were repeated with lines of half as many, and with a Fourier series that is smoother from one line to the next, each time with other random shifts. That changes the given tables of Seebeck coefficients and conductivities by 2% or less, with a coefficient's size taken as at least 86 μV/K and at most 500.", "The undoped values hang on the gap, and the coefficient above all on the assumption that electrons and holes have the same relaxation time. At 900 K they hold only for a perfect crystal, since a real one's defects can outnumber so few carriers. At 300 and 600 K so few carriers cross the gap that they aren't given."]}, "run_times": {"this_property": ["r²SCAN+SOC single point with band energies, 3 runs (20 atoms, 24 k-points): from 36 s (bands at 42 k-points) to 3.2 min (bands at 145 k-points) on 16 vCPUs (Intel Xeon), summing to 4.8 min.", "r²SCAN+SOC single point with band energies, 2 runs (20 atoms, 24 k-points, bands at 127 k-points): 83 to 97 s each on 16 vCPUs (Intel Xeon).", "BoltzTraP2, band interpolation and Boltzmann transport, 3 runs (20 atoms, 18 bands): from 13 s to 18 s (both of those: 425 irreducible k-points) on 4 vCPUs (Intel Xeon), summing to 45 s.", "BoltzTraP2, band interpolation and search for valleys (20 atoms, 18 bands, 177 irreducible k-points): 2 s on 4 vCPUs (Intel Xeon).", "Together these used 2.1 vCPU-hours."]}}